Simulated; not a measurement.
{"formula": "BaThBr6", "space_group": "Pmma", "property": "point defect", "of": {"defect": "interstitial Br"}, "method": {"name": "HSE06 supercell at one k-point, with the atoms held where r²SCAN+rVV10 left them after a search in PBEsol, and corrected for its size", "program": "VASP 6.6.1, with our DFT code for the band gap and the permittivities, and pydefect 0.10.1 for the correction", "known_error": "This sort of defect wasn't checked systematically, but donors' levels deeper than 0.1 eV were 0.3 eV from measured ones on average, and anion vacancies' 0.5 eV; it binds localised holes less deeply than our study in r²SCAN, by up to 2 eV in the widest gaps."}, "notes": ["Charges from +1 to −1 were calculated, in a supercell of 48 atoms whose images lie 10.5 Å apart. There, at one mean-value k-point, away from Γ, VASP relaxed nine defect structures with PBEsol, and then, with r²SCAN+rVV10, the best at each charge that the defect held. A relaxation stops, often at its first step in the second functional, once it is predicted to gain under 4 meV more in the first or 8 meV in the second, and that gain is counted. One that runs out of steps may have up to 50 meV left. The size correction (after Kumagai and Oba) uses a static permittivity of 7.4 to 14.3 by axis.", "Only its likeliest places were calculated, so a lower one may have been missed. Only the nearest neighbours are listed, so longer bonds may be left out.", "The remaining notes are on the crystal's structure and ground state.", "The gap of a halide in r²SCAN+rVV10 is typically 25 to 35% too narrow, by our tests.", "With spin–orbit coupling a gap in r²SCAN+rVV10 is usually too narrow, so it needn't be nearer the real one than the gap without."], "caution": "Some of these results are doubtful; see the notes after them.", "values": {"host_band_gap_eV": 4.0, "stable_charges": [1, -1], "transition_levels": [{"charges": "+1/-1", "above_valence_band_eV": 1.3, "below_conduction_band_eV": 2.7}]}, "structure": {"cell": {"a": 9.434, "b": 4.545, "c": 11.584}, "sites": [["Ba", "2e", 0.25, 0, 0.2472], ["Th", "2f", 0.25, 0.5, 0.7682], ["Br", "2e", 0.25, 0, 0.5899], ["Br", "2f", 0.25, 0.5, 0.0405], ["Br", "4i", 0.0717, 0, 0.8622], ["Br", "4j", 0.0366, 0.5, 0.3497]], "relaxed_in": "r²SCAN+rVV10", "starting_structure": "a calculated one from the Materials Project"}, "ground_state": {"method": "r²SCAN+rVV10", "program": "our DFT code", "energy_above_hull_meV_per_atom": 45, "magnetic_order": "none"}, "notes_on_the_results": {"notes": ["VASP then ran HSE06 on four of the defect's structures and on the perfect cell, with the atoms held. Those are the states that were stable in r²SCAN or might become so, and the hybrid hasn't tested any other charge. The valence-band top is the perfect cell's highest level, moved by r²SCAN's step from its k-point to the true top, and the gap of 4.0 eV is HSE06's by our DFT code. These values leave out spin–orbit coupling, which narrows the ground state's gap by 0.17 eV.", "As the Fermi level rises through the gap, the defect's charge goes from +1 to −1. (+1/−1) lies 1.30 eV above the valence-band top and 2.70 eV below the conduction-band bottom. It takes more than one electron at once (negative U), and there the charge 0 lies 0.23 eV higher.", "Counting from the valence-band top, the study from r²SCAN+rVV10's energies, in the same gap, has (+1/0) at 1.35 eV; (0/−1) at 1.36 eV. That study's energy at a charge of 0 isn't plain r²SCAN's, whose self-interaction tends to spread a carrier. The trapped hole's energy is taken from its orbital, as calculated in the same structure without that carrier.", "At a charge of −1, it has 1 Th at 2.72 Å and 5 Br at 3.02 to 3.28 Å, and one Br atom has moved 1.6 Å away from it. At a charge of +1, it has 2 Br at 2.39 to 2.82 Å, and one Br atom has moved 1.3 Å away from it.", "With self-interaction taken out, the study in r²SCAN traps a hole 1.36 eV from the valence-band top, at a charge of 0. Methods can differ by half an eV or more on such a carrier, even on one structure.", "Much of the conduction-band bottom lies on Th, whose 5f levels r²SCAN+rVV10 misplaces, so the defect's levels are less sure than usual.", "HSE06 often makes so wide a gap too narrow, by a few tenths of an eV or, in the widest, by over 2 eV, so levels may lie further from one edge or both than is given, and one just inside the true gap may be missed."]}, "run_times": {"this_property": ["Our DFT code, r²SCAN single point, 2 runs (16 atoms): 12 s (20 k-points) and 25 s (84 k-points) on 4 vCPUs (AMD EPYC).", "Our DFT code, r²SCAN single point with band energies, 2 runs (16 atoms, 20 k-points): 8 s (bands at 26 k-points) and 18 s (bands at 55 k-points) on 16 vCPUs (AMD EPYC).", "Our DFT code, HSE06 single point with band energies (16 atoms, 20 k-points, bands at 2 k-points): 3.4 min on 16 vCPUs (Intel Xeon).", "Our DFT code, r²SCAN single point with band energies (16 atoms, 63 k-points, bands at 4 k-points): 12 s on 4 vCPUs (Intel Xeon).", "Our DFT code, r²SCAN DFPT Γ-point phonons, permittivity and Born charges with their ground state (16 atoms, 20 k-points, further k-points of its own for the field's response): 46 s on 16 vCPUs (Intel Xeon).", "pydefect, finite-size charge corrections, 20 runs: 2 to 3 s each on 4 vCPUs, summing to 46 s.", "Its runs, timed or not, include those on the perfect crystal, and the semilocal search for the defect's structures."]}}